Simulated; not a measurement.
{"formula": "CsNi(SCN)3", "space_group": "P2_1/c", "property": "band gap and magnetic moments under pressure", "method": {"name": "r²SCAN, from cells of slightly less and more volume with the shape and atoms relaxed, at 0 K", "program": "dft", "known_error": "In our tests of r²SCAN on nine mostly stiff crystals without moments, the gap's dE/d ln V was on average 1.0 eV from the measured one and its dE/dP 7 meV per GPa, though a soft crystal's error per GPa can be many times that, and those tests say nothing of a magnet's slopes."}, "notes": ["The remaining notes are on the crystal's structure and ground state.", "r²SCAN can choose the wrong magnetic order, or give one to a crystal that really has none."], "caution": "Some of these results are doubtful; see the notes after them.", "structure": {"cell": {"a": 5.548, "b": 13.429, "c": 13.211, "beta": 108.23}, "sites": [["Cs", "4e", 0.0643, 0.2237, 0.2158], ["Ni", "2a", 0, 0, 0], ["Ni", "2d", 0.5, 0, 0.5], ["C", "4e", 0.0324, 0.594, 0.0707], ["C", "4e", 0.3171, 0.5479, 0.7363], ["C", "4e", 0.4795, 0.6164, 0.4928], ["N", "4e", 0.164, 0.0602, 0.4315], ["N", "4e", 0.1944, 0.5086, 0.6582], ["N", "4e", 0.2725, 0.5859, 0.4736], ["S", "4e", 0.2317, 0.1587, 0.981], ["S", "4e", 0.3029, 0.6429, 0.0731], ["S", "4e", 0.4864, 0.6066, 0.8435]], "relaxed_in": "r²SCAN", "starting_structure": "a measured one from the Crystallography Open Database"}, "values": {"gap_slope_with_pressure_meV_per_GPa": -12.0, "gap_slope_with_log_volume_eV": 0.18, "least_direct_gap_slope_with_log_volume_eV": -0.17, "log_moment_slope_with_log_volume": 0.02, "hydrostatic_bulk_modulus_GPa": 14.9}, "ground_state": {"method": "r²SCAN", "program": "dft", "energy_above_hull_meV_per_atom": 197, "band_gap_eV": 1.85, "magnetic_order": "antiferromagnetic", "kind_of_order_is_decided_in_this_method": false}, "notes_on_the_results": {"notes": ["With 2% less and more volume (steps of 0.02 in ln V), and the shape and atoms relaxed, in the same magnetic order, the pressure changes by +0.32 and −0.28 GPa, which is a bulk modulus of 14.9 GPa. Each 1% of volume changes a by 0.15%, b by 0.60% and c by 0.31%, and the angles too.", "The r²SCAN gap changes by −4 meV when squeezed and by +3 meV when stretched, so dE/d ln V is 0.18 eV and dE/dP is −12.0 meV per GPa.", "The least direct gap changes by +2 meV when squeezed and by −4 meV when stretched, so its dE/d ln V is −0.17 eV and its dE/dP is 11.6 meV per GPa.", "The integral of the spin density's size, which is 0.20 μB per atom, changes by −0.03% when squeezed and by +0.03% when stretched, so d ln m/d ln V is 0.02.", "A slope of under 1 eV in the volume is within the method's error, so even its sign is unsure.", "The remaining notes are on the crystal's structure and ground state.", "The magnetic order is undecided, since the lowest states are too close to rank with confidence.", "The gap depends on the order: in r²SCAN and on the same k-points, another state, with a net moment of 2.0 μB per formula unit, has a gap that is 0.10 eV narrower.", "Without a U, the gap in r²SCAN of a compound with moments on an open d shell can be several times too narrow."]}, "run_times": {"this_property": ["r²SCAN relaxation in a fixed cell, 9 runs (44 atoms, 48 k-points, spin-polarised): from 60 s (2 steps) to 6.2 min (5 steps) on 16 vCPUs, summing to 36 min.", "r²SCAN single point with band energies, 3 runs (44 atoms, 48 k-points, bands at 23 k-points, spin-polarised): 1.9 to 3.5 min each on 16 vCPUs (Intel Xeon), summing to 8.1 min.", "Together these used 12 vCPU-hours."]}}